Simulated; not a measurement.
{"formula": "GaTe", "space_group": "P6_3/mmc", "property": "shifts of the vibrations at Γ with pressure", "method": {"name": "harmonic modes at Γ, from force constants by displacements in r²SCAN+rVV10, in cells with 2% less and more volume, with the shape and atoms relaxed", "program": "The DFT code, with our own scripts for the modes and their slopes", "known_error": "In our tests on 14 insulators without moments, half of 62 measured slopes, all under 10 cm⁻¹ per GPa, were met within 0.4, and nine in ten within 1.1."}, "notes": ["A Grüneisen parameter is −d ln ν/d ln V, and a slope is that times the frequency over the bulk modulus, both at zero pressure and 0 K.", "Under 50 cm⁻¹ neither a Grüneisen parameter nor a slope counts as a value, since a small error in the forces can change them much.", "In our tests, two codes' Grüneisen parameters differed by up to 0.15 for lines above 170 cm⁻¹, and mostly by up to 0.4 for those from 90 to 150, and none under 90 was compared. For a line near 90 cm⁻¹ that pressure softens fast, they were −5.9 and −4.4.", "Polar modes are taken at their transverse frequencies.", "The values leave out spin–orbit coupling.", "The remaining notes are on the crystal's structure and ground state.", "Without spin–orbit coupling, a narrow gap in r²SCAN+rVV10 of a compound of Sb, Te, Hg or Tl can be too wide as well as too narrow."], "caution": "Some of these results are doubtful; see the notes after them.", "structure": {"cell": {"a": 4.068, "c": 16.987}, "sites": [["Ga", "4f", "1/3", "2/3", 0.1786], ["Te", "4f", "1/3", "2/3", 0.6044]], "relaxed_in": "r²SCAN+rVV10", "starting_structure": "a calculated one from the Materials Project"}, "values": {"highest_mode_slope_cm-1_per_GPa": 5.7, "highest_mode_gruneisen_parameter": 0.45, "least_gruneisen_parameter_of_modes_from_50_cm-1": 0.32, "modes": [{"frequency_cm-1": 17, "symmetry": "E2g", "allowed_in": "Raman", "gruneisen_parameter": null, "slope_cm-1_per_GPa": null, "kinetic_energy_and_motion": "Te 64%, Ga 36%"}, {"frequency_cm-1": 48, "symmetry": "E1g", "allowed_in": "Raman", "gruneisen_parameter": null, "slope_cm-1_per_GPa": null, "kinetic_energy_and_motion": "Te 65%, Ga 35%"}, {"frequency_cm-1": 103, "symmetry": "A1g", "allowed_in": "Raman", "gruneisen_parameter": 1.1, "slope_cm-1_per_GPa": 5.2, "kinetic_energy_and_motion": "Te 94%"}, {"frequency_cm-1": 175, "symmetry": "E1g", "allowed_in": "Raman", "gruneisen_parameter": 0.52, "slope_cm-1_per_GPa": 4.0, "kinetic_energy_and_motion": "Ga 65%, Te 35%; stretches Ga–Te"}, {"frequency_cm-1": 181, "symmetry": "E2g", "allowed_in": "Raman", "gruneisen_parameter": 0.53, "slope_cm-1_per_GPa": 4.2, "kinetic_energy_and_motion": "Ga 64%, Te 36%; stretches Ga–Te"}, {"frequency_cm-1": 181, "symmetry": "E1u", "allowed_in": "infrared", "gruneisen_parameter": 0.53, "slope_cm-1_per_GPa": 4.2, "kinetic_energy_and_motion": "Ga 65%, Te 35%; stretches Ga–Te"}, {"frequency_cm-1": 197, "symmetry": "A2u", "allowed_in": "infrared", "gruneisen_parameter": 0.32, "slope_cm-1_per_GPa": 2.7, "kinetic_energy_and_motion": "Ga 65%, Te 35%"}, {"frequency_cm-1": 201, "symmetry": "B1g", "allowed_in": "neither Raman nor infrared", "gruneisen_parameter": 0.35, "slope_cm-1_per_GPa": 3.1, "kinetic_energy_and_motion": "Ga 64%, Te 36%"}, {"frequency_cm-1": 287, "symmetry": "A1g", "allowed_in": "Raman", "gruneisen_parameter": 0.45, "slope_cm-1_per_GPa": 5.6, "kinetic_energy_and_motion": "Ga 94%"}, {"frequency_cm-1": 288, "symmetry": "B2u", "allowed_in": "neither Raman nor infrared", "gruneisen_parameter": 0.45, "slope_cm-1_per_GPa": 5.7, "kinetic_energy_and_motion": "Ga 93%"}], "other_modes_as_cm-1_and_gruneisen_parameter": [[98, 0.5], [175, 0.52]], "bulk_modulus_GPa": 23, "percent_change_of_axes_for_1_percent_of_volume": {"a": 0.17, "c": 0.66}}, "measured": ["Measured on GaTe (C2/m): bulk modulus 36.1 GPa (high-pressure diffraction).", "Measured on GaTe (C2/m): bulk modulus 30 GPa (lattice constants under pressure)."], "ground_state": {"method": "r²SCAN+rVV10", "program": "dft", "energy_above_hull_meV_per_atom": 0, "magnetic_order": "none"}, "notes_on_the_results": {"notes": ["The lowest frequency is too near zero to tell whether the crystal would distort, since for such a vibration a real one under 20 cm⁻¹ can't be told from an imaginary one.", "A separate calculation of its harmonic spectrum, by frozen waves, found no imaginary mode at its own wavevectors."]}, "run_times": {"this_property": ["r²SCAN+rVV10 relaxation in a fixed cell, 7 runs (8 atoms, 243 k-points): from 5 s (1 step) to 38 s (4 steps) on 16 vCPUs, summing to 1.8 min.", "r²SCAN+rVV10 finite-difference Γ-point phonons with their ground state, 4 runs (8 atoms): from 41 s (128 k-points) to 1.9 min (432 k-points) on 16 vCPUs, summing to 5.1 min.", "Together these used 1.8 vCPU-hours."]}}